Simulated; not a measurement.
{"formula": "Sr2AgCuSe2F2", "space_group": "P-4m2", "property": "orbital make-up of the electronic states", "method": {"name": "r²SCAN, with Löwdin's projections of the states", "program": "our DFT code", "known_error": "In our tests on 61 crystals, our DFT code and VASP agreed within 0.05 eV on a centre and 1 point on a share nine times in ten, but another choice of orbitals often changes a share by 10 to 60% of itself, and typically moves a centre by 0.1 eV, or by 0.3 for an early metal's d and 0.7 for a metal's p."}, "notes": ["Our DFT code projects the states on free atoms' orbitals, made orthogonal by Löwdin's method, and our own script averages over energy, so counts and shares are approximate.", "A shell's centre is the mean energy of the middle 80% of its filled states, over all its element's atoms, and its marks are the means around their 10% and 90% points. Its count includes its share of the bonds, so a formally empty shell has one too.", "What a shell has below the lowest energy that is counted, as in the 2s bands of N, O and F, is left out, so its count can be short.", "Energies are from the valence-band top, and states are counted down to −12 eV. A shell may have gaps between its marks, so its centre is a mean and needn't be a level. Weight in a distant band can pull a mark far out, and the centre too.", "The shares of the highest filled and the lowest empty state are means over any states that are degenerate with them. Those within 0.3 eV can differ, since a flatter band nearby can outweigh that state.", "The empty d shell of Sr is projected on for the shares, and not for the counts.", "The d shell of Sr is wide enough to take in part of the neighbours' states, so its weight in the filled states can be too high.", "These states are calculated without spin–orbit coupling, which would split Se 4p.", "The remaining notes are on the crystal's structure and ground state.", "r²SCAN puts Cu's and Ag's filled d levels too high, so such a compound's gap is typically 0.6 to 1.1 eV too narrow, and can close."], "caution": "Some of these results are doubtful; see the notes after them.", "values": {"filled_shells": {"Ag 4d": {"electrons_per_atom": 9.8, "centre_eV": -4.06, "lower_mark_eV": -5.0, "upper_mark_eV": -1.9}, "Cu 3d": {"electrons_per_atom": 9.9, "centre_eV": -1.45, "lower_mark_eV": -2.7, "upper_mark_eV": -0.6}, "Se 4p": {"electrons_per_atom": 5.2, "centre_eV": -2.85, "lower_mark_eV": -5.0, "upper_mark_eV": -0.6}, "F 2p": {"electrons_per_atom": 5.8, "centre_eV": -5.71, "lower_mark_eV": -6.2, "upper_mark_eV": -5.1}}, "shares_within_0.3_eV_of_the_valence_band_top_percent": {"Se 4p": 52, "Cu 3d": 34, "Ag 4d": 7, "Sr 4d": 4, "the rest": 2}, "shares_within_0.3_eV_of_the_conduction_band_bottom_percent": {"Se 4p": 19, "Sr 4d": 2, "F 2p": 1, "the rest": 78}, "shares_of_the_highest_filled_state_percent": {"Se 4p": 58, "Cu 3d": 29, "Ag 4d": 8, "Sr 4d": 3, "the rest": 1}, "shares_of_the_lowest_empty_state_percent": {"Se 4p": 16, "Sr 4d": 1, "the rest": 84}}, "structure": {"cell": {"a": 4.11, "c": 9.107}, "sites": [["Ag", "1a", 0, 0, 0], ["Sr", "2g", 0, 0.5, 0.3463], ["Cu", "1b", 0.5, 0.5, 0], ["Se", "2g", 0, 0.5, 0.815], ["F", "1c", 0.5, 0.5, 0.5], ["F", "1d", 0, 0, 0.5]], "relaxed_in": "r²SCAN", "starting_structure": "a calculated one from the Open Quantum Materials Database"}, "ground_state": {"method": "r²SCAN", "program": "our DFT code", "energy_above_hull_meV_per_atom": 29, "magnetic_order": "none"}, "notes_on_the_results": {"notes": ["The rest of the states lies in shells that aren't named, such as most elements' outer s, or in no orbital, as between the atoms. At the conduction-band bottom it is so large that the named shells are a poor description. Most metals' empty p shells aren't projected on, so their neighbours' counts and shares take in part of that weight."]}, "run_times": {"this_property": ["Our DFT code, r²SCAN single point with density of states, 2 runs (8 atoms, 108 k-points, 1,176-point k-mesh for the density of states): 12 to 16 s each on 16 vCPUs (AMD EPYC).", "Of these, the runs added for the analysis of the shells (methods run: r²SCAN) used 3.2 vCPU-minutes.", "Of these, the runs added for the analysis of the band edges (methods run: r²SCAN) used 4.3 vCPU-minutes.", "A calculation may also rest on runs that weren't added for it."]}}